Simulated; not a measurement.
{"subject": "Diffusion of C in place of Si, with one Si vacancy, along the (111) twin boundary of NiSi (MnP type)", "series": ["Vacancies, alone or with a guest, diffusing along the (111) twin boundary of NiSi (MnP type), in which the moving element changes", "Diffusion of C in place of Si, with one Si vacancy, along grain boundaries of NiSi (MnP type), in which the boundary changes"], "method": "Plane-wave PAW r²SCAN, at a cutoff of 480 eV, with no spin–orbit coupling, zero-point energy, tunnelling or entropy. The periodic cell has 240 sites and one defect, 10.1 Å from its images. Its size is fixed, as are the atoms at its second boundary, 12.7 Å away. The perfect crystal's cell has 96 sites, and meshes that are about as dense. A learned potential proposed the defect's forms and the hops between them, some of several atoms at once, within about 4.5 Å of the boundary. An optimiser of ours then relaxed on r²SCAN's forces the forms that might be lowest, and the forms and saddles of the lowest routes, aiming at 0.03 eV/Å, on 4 k-points and with a Gaussian smearing of 0.25 eV. Those runs had no spin. It passed by those of the host's hops that the potential, corrected by the case's DFT results, put about 0.3 eV or more under their route's top. Hops in which atoms pass from site to site in a ring round the cell, or that take an antisite about half its width from the rest of the defect, were left out. Each relaxed hop was traced from end to end, in steps that move no atom by more than about 1 Å, so a short one may have no points but its ends and its top. No frequencies were calculated. Each energy is a single point on 21 k-points, with a search for lower electronic states, extrapolated from a smearing of 0.15 eV. There the program solves a few k-points and interpolates to the rest, and the search's trials take a coarser mesh. The other methods are such single points on r²SCAN's deciding structures, on 21 k-points, scaled to their own volume of NiSi: PBEsol (390 eV, lengths × 0.9978) and RPBE (390 eV, lengths × 1.0162). Lengths, charges and moments are r²SCAN's. A route is a chain of hops that carries C on without end, at least partly along the named direction, and its migration barrier is its highest point over that defect's lowest form. A guest and its vacancy or extra atom travel together, within about half the cell's width, so routes on which they part are left out. Of the host's atoms only Si was sent from site to site, so forms and routes with antisites weren't sought, though any that turned up count. They could raise or lower the barrier. Each migration barrier counts from the lowest state in its own cell, so where the boundary binds the mover it can have a higher one than the crystal and still carry more.", "known_errors": "In random cases without a gap, a second search, twice as hard and on another potential, changed the easiest direction's value by 0.03 eV on average (2% of the mean value), and by over 0.1 eV in 4 of 32, and the other direction's by 0.02 eV on average (1% of the mean value), and by over 0.1 eV in 3 of 32. In tests, mostly of metals' grain boundaries, a new search in a cell of about twice the area changed the easiest direction's value by 0.15 eV on average (8% of the mean value), and by over 0.1 eV in 7 of 12, and the other direction's by 0.13 eV on average (6% of the mean value), and by over 0.1 eV in 3 of 11. One ordered boundary or interface at 0 K isn't a real one, which is more disordered and has many routes. ", "lab_check": "Too few measurements could be compared to pass or fail our migration barriers in conducting compounds. The mean error of r²SCAN was 1.56 eV for 3 loosely measured activation energies of guests in films of TiN (205% of their size, with all of ours too high). Such measurements disagree widely, and a film may have open gaps between its grains.", "clean_boundary": {"method": "r²SCAN", "crystal": "MnP type", "disorientation_deg": 83.43, "energy_J_m2": 0.748, "excess_volume_A": 0.21, "work_of_separation_J_m2": 3.09, "roomiest_hole_radius_A": 2.15, "roomiest_hole_radius_in_the_bulk_A": 1.93, "repeat_in_coincidence_cells": 1, "found_by": "A search of 1,863 trials on interatomic potentials, ranked by the learned PET-MAD, varied the grains' slide, the boundary's number of atoms and its repeat, at the crystal's composition. r²SCAN relaxed the lowest candidates, and this is the lowest of those that ended soundly, or the simplest that ties with it.", "parted_faces": "That work of separation is to the faces that its cut leaves. "}, "doubts": ["At the boundary a lone Si vacancy's lowest route passes through antisites in r²SCAN. Those weren't sought systematically beside the guest, so the guest's barrier may be too high, and its values don't compare with that vacancy's.", "Some of these results are doubtful; see the notes after them."], "in_the_perfect_crystal": [{"defect": "C in place of Si, with one Si vacancy", "searched": {"PET-MAD": {"starts": 53, "forms": 26, "paths": 148}, "r²SCAN": {"forms": 6, "paths": 2, "further_tops_looked_at": 3}}, "forms": [{"form": "A", "C": {"neighbours_A": {"Ni": [1.95, 1.96, 1.99, 2.01, 2.1]}, "next_atom_beyond_those_A": 2.59, "Voronoi_volume_A3": 9.9, "from_the_nearest_Si_site_A": 0.57, "Bader_charge_e": -0.77}, "emptiest_Si_site_before_it_was_emptied": {"neighbours_A": {"Ni": [2.26, 2.31, 2.31, 2.36, 2.39, 2.39], "Si": [2.65, 2.65]}, "next_atom_beyond_those_A": 3.16, "Voronoi_volume_A3": 12.3}, "nearest_atom_to_that_site_now_A": 2.32, "C_to_that_A": 2.98, "over_the_lowest_form_eV": {"r²SCAN": 0.0}}, {"form": "B", "C": {"neighbours_A": {"Ni": [1.95, 1.95, 1.97, 2.04, 2.04]}, "next_atom_beyond_those_A": 2.84, "Voronoi_volume_A3": 10.0, "from_the_nearest_Si_site_A": 0.49, "Bader_charge_e": -0.76}, "emptiest_Si_site_before_it_was_emptied": {"neighbours_A": {"Ni": [2.26, 2.31, 2.31, 2.36, 2.39, 2.39], "Si": [2.65, 2.65]}, "next_atom_beyond_those_A": 3.16, "Voronoi_volume_A3": 12.3}, "nearest_atom_to_that_site_now_A": 2.25, "C_to_that_A": 2.67, "over_the_lowest_form_eV": {"r²SCAN": 0.02}}, {"form": "C", "C": {"neighbours_A": {"Ni": [1.94, 1.95, 2.08, 2.09, 2.23, 2.29]}, "next_atom_beyond_those_A": 2.7, "Voronoi_volume_A3": 9.8, "from_the_nearest_Si_site_A": 0.18, "Bader_charge_e": -0.8}, "emptiest_Si_site_before_it_was_emptied": {"neighbours_A": {"Ni": [2.26, 2.31, 2.31, 2.36, 2.39, 2.39], "Si": [2.65, 2.65]}, "next_atom_beyond_those_A": 3.16, "Voronoi_volume_A3": 12.3}, "nearest_atom_to_that_site_now_A": 2.16, "C_to_that_A": 2.71, "over_the_lowest_form_eV": {"r²SCAN": 0.07}}, {"form": "D", "C": {"neighbours_A": {"Si": [1.92], "Ni": [1.96, 2.09, 2.09]}, "next_atom_beyond_those_A": 2.35, "Voronoi_volume_A3": 10.3, "from_the_nearest_Si_site_A": 0.24, "Bader_charge_e": -1.22}, "emptiest_Si_site_before_it_was_emptied": {"neighbours_A": {"Ni": [2.26, 2.31, 2.31, 2.36, 2.39, 2.39], "Si": [2.65, 2.65]}, "next_atom_beyond_those_A": 3.16, "Voronoi_volume_A3": 12.3}, "nearest_atom_to_that_site_now_A": 1.8, "C_to_that_A": 2.8, "host_atoms_well_off_their_sites": 1, "over_the_lowest_form_eV": {"r²SCAN": 0.58}}], "main_hops": [{"hop": 1, "between_forms": ["C", "D"], "atoms_that_move_A": [["Si", 1.82]], "Si_at_the_top": {"neighbours_A": {"C": [1.97], "Ni": [2.16, 2.2, 2.27, 2.33]}, "next_atom_beyond_those_A": 2.74, "Voronoi_volume_A3": 12.4, "Bader_charge_e": 1.04}, "top_over_its_two_ends_eV": {"r²SCAN": [0.77, 0.26]}, "top_over_the_lowest_form_eV": {"r²SCAN": 0.84}}, {"hop": 2, "between_forms": ["C", "C"], "atoms_that_move_A": [["C", 2.79]], "C_at_the_top": {"neighbours_A": {"Ni": [1.86, 1.9, 2.26, 2.29], "Si": [2.02]}, "next_atom_beyond_those_A": 2.62, "Voronoi_volume_A3": 11.5, "Bader_charge_e": -1.04}, "top_over_its_two_ends_eV": {"r²SCAN": [0.77, 0.77]}, "top_over_the_lowest_form_eV": {"r²SCAN": 0.84}}], "lowest_route_in_any_direction": {"hops_in_a_repeat": 6, "repeat_A": 3.35, "highest_hop": 2, "migration_barrier_eV": {"r²SCAN": 0.84, "PBEsol": 0.91, "RPBE": 0.76}}}], "at_the_boundary": [{"defect": "C in place of Si, with one Si vacancy", "searched": {"PET-MAD": {"starts": 242, "forms": 313, "paths": 692}, "r²SCAN": {"forms": 34, "paths": 24, "further_tops_looked_at": 17}}, "forms": [{"form": "A", "C": {"height_A": 1.18, "neighbours_A": {"Si": [1.9, 2.3], "Ni": [2.05, 2.08, 2.11, 2.17]}, "next_atom_beyond_those_A": 2.88, "Voronoi_volume_A3": 10.0, "from_the_nearest_Si_site_A": 0.21}, "emptiest_Si_site_before_it_was_emptied": {"height_A": 1.13, "neighbours_A": {"Ni": [2.24, 2.28, 2.33, 2.34, 2.58], "Si": [2.27, 2.55]}, "next_atom_beyond_those_A": 3.12, "Voronoi_volume_A3": 12.8}, "nearest_atom_to_that_site_now_A": 1.17, "C_to_that_A": 5.94, "host_atoms_well_off_their_sites": 1, "over_the_lowest_form_eV": {"r²SCAN": 0.0}}, {"form": "B", "C": {"height_A": 1.07, "neighbours_A": {"Ni": [1.93, 2.01, 2.04, 2.13], "Si": [1.93, 2.29]}, "next_atom_beyond_those_A": 3.05, "Voronoi_volume_A3": 9.7, "from_the_nearest_Si_site_A": 0.79}, "emptiest_Si_site_before_it_was_emptied": {"height_A": 1.33, "neighbours_A": {"Ni": [2.24, 2.28, 2.3, 2.36, 2.38], "Si": [2.65, 2.65, 2.67]}, "next_atom_beyond_those_A": 3.18, "Voronoi_volume_A3": 13.1}, "nearest_atom_to_that_site_now_A": 2.26, "C_to_that_A": 2.93, "over_the_lowest_form_eV": {"r²SCAN": 0.42}}, {"form": "C", "C": {"height_A": 1.17, "neighbours_A": {"Si": [1.89, 2.35], "Ni": [2.03, 2.09, 2.12, 2.16]}, "next_atom_beyond_those_A": 2.79, "Voronoi_volume_A3": 10.1, "from_the_nearest_Si_site_A": 0.13}, "emptiest_Si_site_before_it_was_emptied": {"height_A": 1.3, "neighbours_A": {"Ni": [2.32, 2.32, 2.32, 2.32, 2.33, 2.46], "Si": [2.6, 2.65]}, "next_atom_beyond_those_A": 3.12, "Voronoi_volume_A3": 12.5}, "nearest_atom_to_that_site_now_A": 2.27, "C_to_that_A": 3.23, "over_the_lowest_form_eV": {"r²SCAN": 0.67}}, {"form": "D", "C": {"height_A": 1.34, "neighbours_A": {"Ni": [1.91, 2.0, 2.03, 2.12]}, "next_atom_beyond_those_A": 2.39, "Voronoi_volume_A3": 10.2, "from_the_nearest_Si_site_A": 0.17}, "emptiest_Si_site_before_it_was_emptied": {"height_A": 1.13, "neighbours_A": {"Ni": [2.24, 2.28, 2.33, 2.34, 2.58], "Si": [2.27, 2.55]}, "next_atom_beyond_those_A": 3.12, "Voronoi_volume_A3": 12.8}, "nearest_atom_to_that_site_now_A": 1.24, "C_to_that_A": 3.14, "host_atoms_well_off_their_sites": 1, "over_the_lowest_form_eV": {"r²SCAN": 0.84}}, {"form": "E", "C": {"height_A": 1.23, "neighbours_A": {"Ni": [1.88, 1.91, 2.07, 2.12, 2.16], "Si": [2.28]}, "next_atom_beyond_those_A": 2.82, "Voronoi_volume_A3": 9.7, "from_the_nearest_Si_site_A": 0.16}, "emptiest_Si_site_before_it_was_emptied": {"height_A": 3.89, "neighbours_A": {"Ni": [2.25, 2.28, 2.32, 2.36, 2.37, 2.4], "Si": [2.65, 2.66]}, "next_atom_beyond_those_A": 3.16, "Voronoi_volume_A3": 12.3}, "nearest_atom_to_that_site_now_A": 1.99, "C_to_that_A": 2.79, "over_the_lowest_form_eV": {"r²SCAN": 1.05}}, {"form": "F", "C": {"height_A": 1.14, "neighbours_A": {"Ni": [1.92, 1.96, 1.98, 2.07, 2.1]}, "next_atom_beyond_those_A": 2.51, "Voronoi_volume_A3": 9.4, "from_the_nearest_Si_site_A": 0.35}, "emptiest_Si_site_before_it_was_emptied": {"height_A": 1.13, "neighbours_A": {"Ni": [2.24, 2.28, 2.33, 2.34, 2.58], "Si": [2.27, 2.55]}, "next_atom_beyond_those_A": 3.12, "Voronoi_volume_A3": 12.8}, "nearest_atom_to_that_site_now_A": 1.45, "C_to_that_A": 4.08, "over_the_lowest_form_eV": {"r²SCAN": 1.09}}, {"form": "G", "C": {"height_A": 1.17, "neighbours_A": {"Ni": [1.91, 1.92, 1.95, 2.05], "Si": [2.37]}, "next_atom_beyond_those_A": 2.73, "Voronoi_volume_A3": 10.4, "from_the_nearest_Si_site_A": 0.32}, "emptiest_Si_site_before_it_was_emptied": {"height_A": 3.81, "neighbours_A": {"Ni": [2.27, 2.31, 2.33, 2.33, 2.36, 2.38], "Si": [2.66, 2.68]}, "next_atom_beyond_those_A": 3.17, "Voronoi_volume_A3": 12.3}, "nearest_atom_to_that_site_now_A": 2.2, "C_to_that_A": 3.26, "over_the_lowest_form_eV": {"r²SCAN": 1.25}}], "main_hops": [{"hop": 1, "between_forms": ["one that isn't listed", "one that isn't listed"], "atoms_that_move_A": [["Si", 1.94], ["Ni", 0.97]], "Si_at_the_top": {"height_A": 1.31, "neighbours_A": {"Ni": [2.22, 2.24, 2.29]}, "next_atom_beyond_those_A": 2.58, "Voronoi_volume_A3": 15.2}, "top_over_the_lowest_form_eV": {"r²SCAN": 1.89}}, {"hop": 2, "between_forms": ["one that isn't listed", "one that isn't listed"], "atoms_that_move_A": [["Si", 2.18], ["Si", 0.89]], "Si_at_the_top": {"height_A": 1.05, "neighbours_A": {"Ni": [2.15, 2.19], "Si": [2.36]}, "next_atom_beyond_those_A": 2.75, "Voronoi_volume_A3": 14.8}, "top_over_the_lowest_form_eV": {"r²SCAN": 1.89}}, {"hop": 3, "between_forms": ["B", "D"], "atoms_that_move_A": [["C", 2.77]], "C_at_the_top": {"height_A": 0.92, "neighbours_A": {"Si": [1.87], "Ni": [1.88, 1.94]}, "next_atom_beyond_those_A": 2.31, "Voronoi_volume_A3": 10.9}, "top_over_its_two_ends_eV": {"r²SCAN": [1.46, 1.05]}, "top_over_the_lowest_form_eV": {"r²SCAN": 1.89}}, {"hop": 4, "between_forms": ["one that isn't listed", "one that isn't listed"], "atoms_that_move_A": [["Si", 1.38]], "Si_at_the_top": {"height_A": 1.37, "neighbours_A": {"C": [2.23], "Ni": [2.25, 2.25, 2.3]}, "next_atom_beyond_those_A": 2.6, "Voronoi_volume_A3": 14.3}, "top_over_the_lowest_form_eV": {"r²SCAN": 1.92}}, {"hop": 5, "between_forms": ["one that isn't listed", "one that isn't listed"], "atoms_that_move_A": [["Si", 1.94]], "Si_at_the_top": {"height_A": 1.13, "neighbours_A": {"Ni": [2.2, 2.25, 2.32], "Si": [2.39]}, "next_atom_beyond_those_A": 2.76, "Voronoi_volume_A3": 15.2}, "top_over_the_lowest_form_eV": {"r²SCAN": 1.93}}, {"hop": 6, "between_forms": ["one that isn't listed", "E"], "atoms_that_move_A": [["Si", 1.85]], "Si_at_the_top": {"height_A": 1.81, "neighbours_A": {"C": [2.01], "Ni": [2.18, 2.19, 2.22, 2.26]}, "next_atom_beyond_those_A": 2.69, "Voronoi_volume_A3": 12.4}, "top_over_the_lowest_form_eV": {"r²SCAN": 1.94}}, {"hop": 7, "between_forms": ["C", "F"], "atoms_that_move_A": [["C", 3.51], ["Si", 1.03]], "C_at_the_top": {"height_A": 1.44, "neighbours_A": {"Ni": [1.78, 1.82, 1.97]}, "next_atom_beyond_those_A": 2.47, "Voronoi_volume_A3": 11.5}, "top_over_its_two_ends_eV": {"r²SCAN": [1.28, 0.86]}, "top_over_the_lowest_form_eV": {"r²SCAN": 1.94}}, {"hop": 8, "between_forms": ["one that isn't listed", "one that isn't listed"], "atoms_that_move_A": [["Si", 1.72], ["Ni", 1.32]], "Si_at_the_top": {"height_A": 2.89, "neighbours_A": {"C": [1.99], "Ni": [2.14, 2.21, 2.26, 2.3]}, "next_atom_beyond_those_A": 2.76, "Voronoi_volume_A3": 12.4}, "top_over_the_lowest_form_eV": {"r²SCAN": 1.96}}, {"hop": 9, "between_forms": ["G", "E"], "atoms_that_move_A": [["Si", 2.48]], "Si_at_the_top": {"height_A": 4.05, "neighbours_A": {"Ni": [2.18, 2.19, 2.49, 2.63, 2.7], "Si": [2.48, 2.55]}, "next_atom_beyond_those_A": 3.06, "Voronoi_volume_A3": 14.2}, "top_over_its_two_ends_eV": {"r²SCAN": [0.75, 0.96]}, "top_over_the_lowest_form_eV": {"r²SCAN": 2.01}}], "lowest_route_along_[1-10]": {"hops_in_a_repeat": 13, "repeat_A": {"[1-10]": 6.11, "normal to [1-10]": 0.0}, "highest_hop": 7, "migration_barrier_eV": {"r²SCAN": 1.94, "PBEsol": 2.18, "RPBE": 1.7}}, "lowest_route_along_the_normal_to_[1-10]": {"hops_in_a_repeat": 20, "repeat_A": {"[1-10]": 1.83, "normal to [1-10]": 6.23}, "highest_hop": 9, "migration_barrier_eV": {"r²SCAN": 2.01, "PBEsol": 2.37, "RPBE": 1.84}}}], "result": {"in the perfect crystal": {"migration_barrier_eV": {"r²SCAN": 0.84, "PBEsol": 0.91, "RPBE": 0.76}}, "along [1-10]": {"migration_barrier_eV": {"r²SCAN": 1.94, "PBEsol": 2.18, "RPBE": 1.7}}, "along the normal to [1-10]": {"migration_barrier_eV": {"r²SCAN": 2.01, "PBEsol": 2.37, "RPBE": 1.84}}, "segregation_energy_eV_negative_if_bound": {"r²SCAN": -1.16, "PBEsol": -1.53, "RPBE": -1.11}, "easiest_top_over_the_lowest_state_in_the_perfect_crystal_eV": {"r²SCAN": 0.79, "PBEsol": 0.65, "RPBE": 0.59}, "easiest_direction_less_the_perfect_crystal_eV": {"r²SCAN": 1.1, "PBEsol": 1.27, "RPBE": 0.94}, "agreement": "The methods agree on the sign. In r²SCAN, PBEsol and RPBE the migration barrier is higher along the boundary. They span 0.33 eV, or 26% of the largest.", "with_the_segregation_energy_counted": {"about": "That difference plus the segregation energy is the change in the activation energy of the flux that this defect carries, while it's dilute and in equilibrium with the perfect crystal. A strongly bound one soon fills its sites, and then gains less. Another defect may carry more.", "easiest_direction_less_the_perfect_crystal_eV": {"r²SCAN": -0.05, "PBEsol": -0.26, "RPBE": -0.17}, "agreement": "In PBEsol and RPBE that flux has a lower activation energy along the boundary. In r²SCAN the difference is within 0.05 eV of zero. They span 0.21 eV, or 81% of the largest."}, "log10_rates": {"about": "The common logarithm of (kT/h) exp(−E/kT), per second, with that migration barrier as E. The prefactor is assumed, and entropies and correlation are left out, so it may be off by a few powers of ten. It's for a defect that is already there.", "at_100_C": {"easiest direction": {"r²SCAN": -13.3, "PBEsol": -16.6, "RPBE": -10.1, "spread": 6.5}, "perfect crystal": {"r²SCAN": 1.5, "PBEsol": 0.6, "RPBE": 2.6, "spread": 2.0}}, "at_400_C": {"easiest direction": {"r²SCAN": -1.4, "PBEsol": -3.2, "RPBE": 0.4, "spread": 3.6}, "perfect crystal": {"r²SCAN": 6.9, "PBEsol": 6.3, "RPBE": 7.5, "spread": 1.2}}}}, "structures": {"of": "C in place of Si, with one Si vacancy, at the boundary, relaxed in r²SCAN", "cell_A": [[10.3848, 6.2326, 0.0], [-7.9396, 6.2326, 0.0], [0.0, 0.0, 25.4229]], "boundary_at_z_A": 12.71, "symbols": "Ni Ni Ni Ni Ni Ni Ni Ni Ni Ni Ni Ni Ni Ni Ni Ni Ni Ni Si Si Si Si Si Si Si Si Si Si Si Si Si Si Si Si Si Si Si Si Si Si Si Si Ni Ni Ni Ni Ni Ni Ni Ni Ni Ni Ni Ni Ni Ni Ni Ni Ni Ni Ni Ni Ni Ni Ni Ni Ni Ni Ni Ni Ni Ni Ni Ni Ni Ni Ni Ni Ni Ni Ni Ni Ni Ni Ni Ni Ni Ni Ni Ni Ni Ni Ni Ni Ni Ni Ni Ni Ni Ni Ni Ni Ni Ni Ni Ni Ni Ni Ni Ni Ni Ni Ni Ni Ni Ni Ni Ni Ni Ni Ni Ni Ni Ni Ni Ni Ni Ni Ni Ni Ni Ni Ni Ni Ni Ni Ni Ni Ni Ni Ni Ni Ni Ni Si Si Si Si Si Si Si Si Si Si Si Si Si Si Si Si Si Si Si Si Si Si Si Si Si Si Si Si Si Si Si Si Si Si Si Si Si Si Si Si Si Si Si Si Si Si Si Si Si Si Si Si Si Si Si Si Si Si Si Si Si Si Si Si Si Si Si Si Si Si Si Si Si Si Si Si Si Si Si Si Si Si Si Si Si Si Si Si Si Si Si Si Si Si C", "lowest_form_A": [[-0.79, 5.01, 0.0], [0.1, 1.31, 0.0], [2.18, 2.55, 1.3], [1.4, 5.04, 1.55], [1.4, 5.04, 23.87], [2.18, 2.55, 24.12], [-2.62, 11.25, 0.0], [-1.73, 7.55, 0.0], [0.35, 8.78, 1.3], [-0.43, 11.27, 1.55], [-0.43, 11.27, 23.87], [0.35, 8.78, 24.12], [3.48, 11.25, 0.0], [4.38, 7.55, 0.0], [6.46, 8.78, 1.3], [5.68, 11.27, 1.55], [5.68, 11.27, 23.87], [6.46, 8.78, 24.12], [3.91, 1.01, 1.13], [-0.04, 3.24, 1.3], [3.63, 4.26, 1.33], [1.5, 0.35, 1.65], [1.5, 0.35, 23.77], [3.63, 4.26, 24.09], [-0.04, 3.24, 24.12], [3.91, 1.01, 24.29], [2.08, 7.24, 1.13], [-1.87, 9.48, 1.3], [1.79, 10.5, 1.33], [-0.33, 6.58, 1.65], [-0.33, 6.58, 23.77], [1.79, 10.5, 24.09], [-1.87, 9.48, 24.12], [2.08, 7.24, 24.29], [8.19, 7.24, 1.13], [4.24, 9.48, 1.3], [7.9, 10.5, 1.33], [5.78, 6.58, 1.65], [5.78, 6.58, 23.77], [7.9, 10.5, 24.09], [4.24, 9.48, 24.12], [8.19, 7.24, 24.29], [5.38, 0.01, 2.51], [4.41, 2.53, 2.77], [0.41, 3.7, 3.7], [1.41, 0.01, 4.01], [3.54, 1.25, 5.01], [2.55, 3.74, 5.26], [-1.42, 4.97, 6.24], [5.66, 1.27, 6.58], [1.7, 2.49, 7.5], [0.71, 4.99, 7.77], [2.84, 6.2, 8.74], [3.86, 2.51, 9.05], [-0.13, 3.81, 10.12], [-0.99, 6.16, 10.44], [2.83, 1.24, 11.18], [1.96, 3.78, 11.48], [5.02, 1.25, 12.71], [4.16, 4.94, 12.7], [2.06, 3.7, 13.97], [2.83, 1.22, 14.24], [-1.1, 6.21, 15.02], [-0.16, 3.76, 15.33], [3.82, 2.54, 16.35], [2.82, 6.21, 16.68], [0.69, 4.99, 17.64], [1.68, 2.5, 17.92], [5.66, 1.27, 18.84], [-1.43, 4.97, 19.18], [2.55, 3.74, 20.16], [3.53, 1.25, 20.41], [1.4, 0.02, 21.41], [0.41, 3.7, 21.73], [4.41, 2.53, 22.66], [5.38, 0.01, 22.92], [3.55, 6.25, 2.5], [2.58, 8.76, 2.76], [-1.41, 9.93, 3.7], [-0.43, 6.25, 4.02], [1.7, 7.48, 5.01], [0.72, 9.98, 5.27], [-3.25, 11.21, 6.22], [3.83, 7.49, 6.58], [-0.14, 8.72, 7.54], [-1.12, 11.23, 7.79], [1.03, 12.48, 8.74], [2.01, 8.76, 9.07], [-1.96, 9.92, 10.0], [-2.93, 12.42, 10.42], [0.99, 7.35, 11.3], [0.2, 9.98, 11.51], [3.19, 7.46, 12.7], [2.3, 11.16, 12.71], [0.19, 10.01, 13.91], [1.01, 7.42, 14.17], [-2.93, 12.41, 14.99], [-1.96, 9.94, 15.43], [2.0, 8.75, 16.35], [1.02, 12.47, 16.69], [-1.12, 11.23, 17.63], [-0.15, 8.72, 17.88], [3.82, 7.49, 18.84], [-3.26, 11.21, 19.2], [0.72, 9.98, 20.15], [1.7, 7.48, 20.41], [-0.43, 6.25, 21.4], [-1.42, 9.93, 21.72], [2.58, 8.76, 22.66], [3.55, 6.24, 22.92], [9.66, 6.25, 2.5], [8.68, 8.76, 2.77], [4.69, 9.93, 3.7], [5.69, 6.25, 4.03], [7.81, 7.49, 5.03], [6.83, 9.97, 5.29], [2.86, 11.2, 6.2], [9.94, 7.52, 6.57], [5.96, 8.7, 7.55], [4.97, 11.22, 7.75], [7.14, 12.46, 8.73], [8.09, 8.77, 9.13], [4.12, 9.93, 9.98], [3.13, 12.49, 10.25], [7.11, 7.4, 11.36], [6.33, 9.95, 11.44], [9.32, 7.44, 12.71], [8.34, 11.16, 12.75], [6.32, 9.93, 14.0], [7.1, 7.4, 14.06], [3.12, 12.47, 15.18], [4.11, 9.93, 15.46], [8.08, 8.77, 16.3], [7.12, 12.47, 16.69], [4.97, 11.22, 17.68], [5.95, 8.7, 17.88], [9.94, 7.51, 18.86], [2.85, 11.2, 19.22], [6.82, 9.98, 20.14], [7.8, 7.49, 20.39], [5.68, 6.25, 21.4], [4.69, 9.93, 21.72], [8.68, 8.76, 22.66], [9.65, 6.24, 22.92], [2.13, 2.18, 3.51], [1.81, 5.48, 3.82], [4.28, 4.5, 3.91], [-0.32, 1.54, 4.27], [0.29, 3.45, 5.99], [1.81, 0.5, 6.34], [2.43, 5.73, 6.42], [3.96, 2.81, 6.78], [4.59, 4.71, 8.54], [-0.04, 1.82, 8.88], [2.44, 0.76, 8.92], [2.14, 4.03, 9.24], [2.72, 5.88, 11.06], [0.61, 1.99, 11.41], [4.25, 3.05, 11.4], [0.36, 5.27, 13.42], [4.3, 3.03, 14.01], [0.62, 1.99, 14.02], [2.73, 5.87, 14.34], [2.1, 4.05, 16.17], [2.42, 0.76, 16.5], [-0.05, 1.8, 16.56], [4.58, 4.72, 16.87], [3.95, 2.81, 18.63], [2.42, 5.73, 18.99], [1.8, 0.51, 19.09], [0.28, 3.45, 19.43], [-0.32, 1.54, 21.15], [4.27, 4.5, 21.51], [1.81, 5.48, 21.6], [2.13, 2.18, 21.91], [0.3, 8.42, 3.52], [-0.02, 11.72, 3.83], [2.44, 10.73, 3.91], [-2.14, 7.77, 4.28], [-1.53, 9.68, 6.01], [-0.02, 6.74, 6.35], [0.6, 11.97, 6.44], [2.12, 9.02, 6.78], [2.72, 10.93, 8.49], [-1.83, 7.94, 8.91], [0.61, 6.98, 8.97], [0.28, 10.3, 9.3], [-1.22, 8.25, 11.41], [2.4, 9.22, 11.42], [0.85, 12.11, 11.07], [-1.4, 11.66, 12.73], [2.41, 9.24, 14.01], [-1.2, 8.26, 14.0], [0.85, 12.12, 14.36], [0.28, 10.3, 16.12], [0.59, 6.97, 16.42], [-1.86, 7.96, 16.52], [2.71, 10.92, 16.93], [2.11, 9.02, 18.64], [0.59, 11.97, 18.99], [-0.03, 6.74, 19.06], [-1.54, 9.68, 19.42], [-2.15, 7.77, 21.14], [2.44, 10.73, 21.52], [-0.03, 11.72, 21.59], [0.3, 8.42, 21.9], [6.41, 8.42, 3.52], [6.09, 11.71, 3.83], [8.55, 10.73, 3.92], [3.96, 7.77, 4.28], [4.57, 9.66, 6.0], [6.1, 6.73, 6.37], [6.7, 11.97, 6.42], [8.22, 9.03, 6.82], [8.87, 10.95, 8.56], [4.27, 7.9, 8.91], [6.72, 6.94, 9.07], [6.4, 10.31, 9.24], [7.04, 12.15, 11.07], [4.9, 8.22, 11.41], [8.54, 9.24, 11.45], [4.6, 11.48, 11.58], [4.59, 11.47, 13.84], [8.53, 9.22, 13.97], [4.89, 8.22, 14.01], [7.0, 12.14, 14.36], [6.38, 10.31, 16.2], [6.71, 6.94, 16.35], [4.26, 7.9, 16.52], [8.85, 10.95, 16.86], [8.21, 9.03, 18.6], [6.7, 11.98, 19.0], [6.09, 6.73, 19.05], [4.56, 9.66, 19.42], [3.95, 7.77, 21.14], [8.55, 10.73, 21.5], [6.08, 11.71, 21.6], [6.4, 8.42, 21.9], [0.53, 5.34, 11.53]], "top_of_the_easiest_route_A": [[-0.79, 5.01, 0.0], [0.1, 1.31, 0.0], [2.18, 2.55, 1.3], [1.4, 5.04, 1.55], [1.4, 5.04, 23.87], [2.18, 2.55, 24.12], [-2.62, 11.25, 0.0], [-1.73, 7.55, 0.0], [0.35, 8.78, 1.3], [-0.43, 11.27, 1.55], [-0.43, 11.27, 23.87], [0.35, 8.78, 24.12], [3.48, 11.25, 0.0], [4.38, 7.55, 0.0], [6.46, 8.78, 1.3], [5.68, 11.27, 1.55], [5.68, 11.27, 23.87], [6.46, 8.78, 24.12], [3.91, 1.01, 1.13], [-0.04, 3.24, 1.3], [3.63, 4.26, 1.33], [1.5, 0.35, 1.65], [1.5, 0.35, 23.77], [3.63, 4.26, 24.09], [-0.04, 3.24, 24.12], [3.91, 1.01, 24.29], [2.08, 7.24, 1.13], [-1.87, 9.48, 1.3], [1.79, 10.5, 1.33], [-0.33, 6.58, 1.65], [-0.33, 6.58, 23.77], [1.79, 10.5, 24.09], [-1.87, 9.48, 24.12], [2.08, 7.24, 24.29], [8.19, 7.24, 1.13], [4.24, 9.48, 1.3], [7.9, 10.5, 1.33], [5.78, 6.58, 1.65], [5.78, 6.58, 23.77], [7.9, 10.5, 24.09], [4.24, 9.48, 24.12], [8.19, 7.24, 24.29], [5.38, 0.01, 2.5], [4.41, 2.53, 2.76], [0.41, 3.7, 3.69], [1.41, 0.01, 4.01], [3.53, 1.24, 5.01], [2.56, 3.73, 5.26], [-1.4, 4.96, 6.17], [5.67, 1.25, 6.56], [1.7, 2.48, 7.51], [0.72, 4.98, 7.76], [2.84, 6.19, 8.72], [3.83, 2.52, 9.07], [-0.18, 3.76, 10.02], [-1.1, 6.12, 10.34], [2.84, 1.16, 11.21], [2.08, 3.67, 11.49], [5.05, 1.24, 12.72], [4.18, 4.92, 12.7], [2.08, 3.75, 13.95], [2.85, 1.22, 14.23], [-1.06, 6.2, 15.06], [-0.15, 3.76, 15.32], [3.84, 2.53, 16.38], [2.86, 6.22, 16.7], [0.72, 5.0, 17.66], [1.7, 2.51, 17.92], [5.67, 1.27, 18.86], [-1.41, 4.97, 19.19], [2.56, 3.75, 20.17], [3.54, 1.25, 20.43], [1.41, 0.02, 21.41], [0.42, 3.7, 21.73], [4.41, 2.53, 22.66], [5.38, 0.01, 22.92], [3.55, 6.24, 2.49], [2.58, 8.76, 2.76], [-1.42, 9.93, 3.7], [-0.42, 6.24, 4.01], [1.71, 7.48, 5.01], [0.72, 9.97, 5.26], [-3.25, 11.19, 6.21], [3.84, 7.49, 6.55], [-0.14, 8.69, 7.53], [-1.13, 11.22, 7.76], [1.02, 12.45, 8.73], [1.98, 8.74, 9.06], [-1.98, 9.9, 9.97], [-3.02, 12.44, 10.3], [1.04, 7.4, 11.36], [0.26, 9.9, 11.44], [3.3, 7.45, 12.67], [2.37, 11.11, 12.7], [0.28, 9.9, 14.01], [1.06, 7.41, 14.13], [-2.93, 12.44, 15.19], [-1.96, 9.93, 15.48], [2.01, 8.77, 16.33], [1.04, 12.48, 16.69], [-1.11, 11.23, 17.68], [-0.13, 8.72, 17.91], [3.84, 7.5, 18.88], [-3.24, 11.2, 19.24], [0.73, 9.98, 20.15], [1.7, 7.48, 20.41], [-0.42, 6.25, 21.4], [-1.41, 9.93, 21.73], [2.58, 8.76, 22.66], [3.55, 6.25, 22.93], [9.65, 6.24, 2.5], [8.68, 8.76, 2.76], [4.69, 9.93, 3.69], [5.68, 6.24, 4.02], [7.81, 7.48, 5.01], [6.83, 9.97, 5.26], [2.86, 11.19, 6.2], [9.94, 7.49, 6.56], [5.95, 8.7, 7.5], [4.99, 11.21, 7.76], [7.11, 12.42, 8.72], [8.11, 8.75, 9.03], [4.12, 9.93, 9.94], [3.18, 12.44, 10.28], [7.16, 7.37, 11.26], [6.68, 9.9, 11.44], [9.41, 7.35, 12.75], [8.52, 11.2, 12.87], [6.37, 9.91, 14.0], [7.14, 7.4, 14.2], [3.15, 12.5, 15.13], [4.15, 9.94, 15.45], [8.12, 8.79, 16.3], [7.12, 12.46, 16.72], [4.99, 11.23, 17.69], [5.98, 8.73, 17.94], [9.95, 7.52, 18.86], [2.87, 11.2, 19.22], [6.84, 9.98, 20.15], [7.82, 7.49, 20.41], [5.69, 6.25, 21.41], [4.7, 9.93, 21.74], [8.69, 8.76, 22.66], [9.66, 6.25, 22.93], [2.13, 2.18, 3.51], [1.81, 5.48, 3.82], [4.28, 4.5, 3.91], [-0.32, 1.53, 4.27], [0.3, 3.43, 5.98], [1.81, 0.49, 6.34], [2.43, 5.72, 6.42], [3.96, 2.78, 6.78], [4.56, 4.68, 8.51], [-0.05, 1.76, 8.87], [2.43, 0.75, 8.94], [2.08, 4.04, 9.3], [2.65, 5.84, 11.09], [0.57, 2.02, 11.37], [4.27, 2.98, 11.41], [0.42, 5.29, 13.35], [4.3, 3.01, 14.02], [0.66, 2.04, 13.96], [2.78, 5.9, 14.36], [2.11, 4.06, 16.16], [2.43, 0.76, 16.49], [-0.02, 1.81, 16.54], [4.57, 4.69, 16.95], [3.96, 2.8, 18.66], [2.44, 5.73, 19.01], [1.82, 0.52, 19.09], [0.3, 3.45, 19.43], [-0.31, 1.54, 21.15], [4.28, 4.5, 21.53], [1.81, 5.49, 21.6], [2.13, 2.18, 21.92], [0.3, 8.41, 3.51], [-0.02, 11.71, 3.82], [2.44, 10.73, 3.9], [-2.14, 7.76, 4.27], [-1.53, 9.66, 6.0], [-0.01, 6.72, 6.35], [0.6, 11.96, 6.42], [2.11, 9.01, 6.78], [2.72, 10.93, 8.48], [-1.84, 7.89, 8.88], [0.62, 6.92, 9.06], [0.3, 10.28, 9.24], [0.94, 12.11, 11.08], [-1.18, 8.17, 11.39], [2.49, 9.2, 11.4], [-1.48, 11.44, 11.57], [-1.47, 11.42, 13.84], [2.5, 9.2, 13.98], [-1.18, 8.22, 14.02], [0.94, 12.08, 14.36], [0.31, 10.31, 16.2], [0.63, 6.96, 16.42], [-1.83, 7.92, 16.55], [2.76, 10.95, 16.92], [2.13, 9.03, 18.63], [0.62, 11.98, 19.01], [-0.01, 6.74, 19.07], [-1.53, 9.67, 19.44], [-2.14, 7.77, 21.16], [2.45, 10.73, 21.52], [-0.02, 11.72, 21.6], [0.3, 8.42, 21.91], [6.41, 8.41, 3.51], [6.08, 11.71, 3.82], [8.55, 10.73, 3.89], [3.96, 7.77, 4.26], [4.57, 9.66, 5.98], [6.09, 6.72, 6.35], [6.71, 11.96, 6.41], [8.22, 9.02, 6.78], [8.84, 10.92, 8.45], [4.25, 7.94, 8.85], [6.72, 6.98, 9.01], [6.42, 10.24, 9.25], [7.07, 12.14, 11.06], [5.03, 8.28, 11.38], [4.74, 11.36, 11.56], [4.63, 11.47, 13.82], [8.57, 9.15, 13.82], [4.94, 8.19, 14.05], [7.03, 12.14, 14.41], [6.41, 10.3, 16.21], [6.74, 7.0, 16.49], [4.26, 7.97, 16.6], [8.87, 10.95, 16.86], [8.24, 9.04, 18.61], [6.72, 11.97, 19.02], [6.1, 6.74, 19.09], [4.57, 9.67, 19.45], [3.96, 7.77, 21.17], [8.56, 10.74, 21.51], [6.09, 11.71, 21.6], [6.41, 8.42, 21.91], [-1.34, 4.39, 11.27]]}, "notes_on_the_results": {"doubts": ["For C in place of Si, with one Si vacancy, at the boundary: its route along [1-10] passes a form with an atom on another element's site, and such routes weren't sought systematically.", "For C in place of Si, with one Si vacancy, at the boundary: its route along the normal to [1-10] passes a form with an atom on another element's site, and such routes weren't sought systematically."]}, "run_times": ["search for forms and paths on the learned potential PET-MAD (239 atoms): 9,103 s on 16 vCPUs (Intel Xeon 6975P-C).", "r²SCAN relaxations of forms, paths and saddles in the DFT code, 21 runs (239 atoms): 18 to 142 s each on one H100.", "force constants on the learned potential PET-MAD, from which DFT's optimiser starts, 16 runs (239 atoms): 100 to 564 s each on 8 vCPUs (AMD EPYC 9755).", "search for forms and paths on the learned potential PET-MAD, 14 runs (95 to 239 atoms): 2 to 532 s each on 8 vCPUs (AMD EPYC 9755, Intel Xeon).", "r²SCAN single point, with a search for lower electronic states, in the DFT code, 16 runs (239 atoms): 59 to 76 s each on one H100.", "PBEsol stresses of the perfect crystal, for its lattice, in the DFT code (8 atoms): 54 s on 16 vCPUs (AMD EPYC).", "PBEsol single point, with a search for lower electronic states, in the DFT code, 5 runs (239 atoms): 31 to 33 s each on one H100.", "RPBE stresses of the perfect crystal, for its lattice, in the DFT code (8 atoms): 49 s on 16 vCPUs (AMD EPYC).", "RPBE single point, with a search for lower electronic states, in the DFT code, 5 runs (239 atoms): 33 to 34 s each on one H100.", "r²SCAN single point, with a search for lower electronic states, in the DFT code (240 atoms): 58 s on one H200.", "PBEsol single point, with a search for lower electronic states, in the DFT code (240 atoms): 1,038 s on 16 vCPUs (Intel Xeon).", "RPBE single point, with a search for lower electronic states, in the DFT code (240 atoms): 903 s on 16 vCPUs (Intel Xeon).", "r²SCAN relaxations of forms, paths and saddles in the DFT code, 7 runs (95 atoms): 187 to 1,149 s each on 8 vCPUs (AMD EPYC 9755, Intel Xeon Platinum 8488C).", "r²SCAN single point, with a search for lower electronic states, in the DFT code, 7 runs (95 to 96 atoms): 413 to 787 s each on 8 vCPUs (AMD EPYC, AMD EPYC 9755, Intel Xeon).", "PBEsol single point, with a search for lower electronic states, in the DFT code, 5 runs (95 to 96 atoms): 215 to 574 s each on 8 vCPUs (AMD EPYC, AMD EPYC 9755, Intel Xeon).", "RPBE single point, with a search for lower electronic states, in the DFT code, 5 runs (95 to 96 atoms): 216 to 295 s each on 8 vCPUs (AMD EPYC 9755, Intel Xeon)."]}